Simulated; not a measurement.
{"formula": "Ba2ScTaS6", "space_group": "P2_1/c", "property": "Seebeck coefficient against doping and temperature", "of": {"carriers": "electrons"}, "method": {"name": "Boltzmann equation at a constant relaxation time, on r²SCAN's bands with spin–orbit coupling", "program": "The DFT code and BoltzTraP2 26.3.1", "known_error": "In our only tests with gaps over 1 eV in r²SCAN, on three oxides and TiCoSb, whose gaps reach 2.2 eV, it fell short of all 14 measured coefficients, typically by a third. Our checks add no k-points between the lines that a note describes, so a value can occasionally be off by several times what they show, above all where many bands cross near an edge, as in a supercell."}, "notes": ["Each mass is that of one parabolic band with as many electrons and the same conductivity or Seebeck coefficient. Those are of the electrons alone, and count the undoped crystal's own among them.", "The values without an axis are for grains of all orientations side by side. In so low a symmetry the axes are the conductivity's principal ones, which are found anew at each doping and temperature.", "While one sign of carrier conducts, the coefficient depends on how the relaxation time changes with energy, and not on its length. The second set of values has scattering in proportion to the density of states, which in doped crystals missed measurements by more, nearly always falling short, and sometimes had the wrong sign.", "The highest power factor is sought among the dopings of 10¹⁷ to 10²¹ per cm³ that give the coefficient the carriers' own sign, and leave the Fermi level within 0.5 eV of the gap.", "Doping only moves the Fermi level in the static crystal's bands, which is crude at 10²¹ per cm³. Phonon drag and polarons are left out, and whether the crystal can be so doped or so heated isn't calculated."], "caution": "Some of these results are doubtful; see the notes after them.", "structure": {"cell": {"a": 6.964, "b": 6.979, "c": 12.07, "beta": 125.14}, "sites": [["Ba", "4e", 0.2567, 0.0372, 0.7497], ["Sc", "2a", 0, 0, 0], ["Ta", "2d", 0.5, 0, 0.5], ["S", "4e", 0.2014, 0.0016, 0.2559], ["S", "4e", 0.2531, 0.712, 0.0289], ["S", "4e", 0.3163, 0.2224, 0.0278]], "relaxed_in": "r²SCAN", "starting_structure": "a calculated one from the Open Quantum Materials Database"}, "values": {"net_doping_per_cm3": [1e+18, 1e+19, 1e+20, 1e+21], "seebeck_coefficient_microvolt_per_K": {"300 K": [-554, -364, -193, -44], "600 K": [-655, -457, -263, -84], "900 K": [-592, -498, -302, -114]}, "seebeck_coefficient_with_scattering_by_density_of_states_microvolt_per_K": {"300 K": [-377, -194, -99, -34], "600 K": [-553, -359, -192, -64], "900 K": [-590, -436, -249, -88]}, "seebeck_coefficient_by_axis_microvolt_per_K": {"best conducting": {"300 K": [-547, -356, -184, -40], "600 K": [-644, -447, -252, -78], "900 K": [-586, -488, -293, -109]}, "second": {"300 K": [-555, -366, -199, -46], "600 K": [-661, -464, -269, -87], "900 K": [-598, -503, -307, -117]}, "third": {"300 K": [-566, -375, -201, -46], "600 K": [-663, -465, -270, -88], "900 K": [-594, -504, -308, -118]}}, "conductivity_over_relaxation_time_1e18_per_ohm_m_s": {"300 K": [0.064, 0.63, 6.2, 54], "600 K": [0.059, 0.59, 5.8, 52], "900 K": [0.076, 0.55, 5.4, 49]}, "conductivity_over_relaxation_time_by_axis_1e18_per_ohm_m_s": {"best conducting": {"300 K": [0.084, 0.83, 8.0, 59], "600 K": [0.072, 0.72, 7.0, 56], "900 K": [0.087, 0.64, 6.2, 52]}, "second": {"300 K": [0.057, 0.56, 5.6, 53], "600 K": [0.055, 0.55, 5.5, 51], "900 K": [0.072, 0.53, 5.2, 48]}, "third": {"300 K": [0.051, 0.51, 5.2, 50], "600 K": [0.051, 0.51, 5.1, 48], "900 K": [0.068, 0.49, 4.9, 45]}}, "undoped_seebeck_coefficient_microvolt_per_K": {"600 K": -608, "900 K": -436}, "undoped_seebeck_coefficient_with_scattering_by_density_of_states_microvolt_per_K": {"600 K": -819, "900 K": -590}, "undoped_seebeck_coefficient_by_axis_microvolt_per_K": {"best conducting": {"600 K": -610, "900 K": -437}, "second": {"600 K": -627, "900 K": -444}, "third": {"600 K": -583, "900 K": -428}}, "undoped_conductivity_over_relaxation_time_1e18_per_ohm_m_s": {"600 K": 0.00075, "900 K": 0.043}, "undoped_conductivity_over_relaxation_time_by_axis_1e18_per_ohm_m_s": {"best conducting": {"600 K": 0.00091, "900 K": 0.049}, "second": {"600 K": 0.00069, "900 K": 0.041}, "third": {"600 K": 0.00066, "900 K": 0.039}}, "undoped_carriers_of_each_sign_per_cm3": {"600 K": 1e+16, "900 K": 6.3e+17}, "fermi_level_above_the_conduction_band_bottom_eV": {"300 K": [-0.07, -0.01, 0.06, 0.22], "600 K": [-0.23, -0.11, 0.02, 0.22], "900 K": [-0.39, -0.23, -0.05, 0.2]}, "conductivity_mass_in_electron_masses": {"300 K": [0.44, 0.44, 0.45, 0.52], "600 K": [0.48, 0.48, 0.48, 0.55], "900 K": [0.51, 0.51, 0.52, 0.58]}, "seebeck_mass_in_electron_masses": {"300 K": [1.6, 1.7, 1.9, 1.5], "600 K": [1.8, 1.8, 1.7, 1.5], "900 K": [1.6, 1.6, 1.6, 1.4]}, "highest_power_factor_over_relaxation_time_1e10_W_per_m_K2_s": {"300 K": 25, "600 K": 51, "900 K": 73}, "doping_at_that_power_factor_per_cm3": {"300 K": 2e+20, "600 K": 3e+20, "900 K": 5e+20}, "seebeck_coefficient_at_that_power_factor_microvolt_per_K": {"300 K": -148, "600 K": -166, "900 K": -171}, "gap_of_these_bands_eV": 1.02}, "ground_state": {"method": "r²SCAN", "program": "dft", "energy_above_hull_meV_per_atom": 19, "magnetic_order": "none"}, "notes_on_the_results": {"notes": ["The undoped crystal's own electrons and holes change the coefficient by 10 μV/K or more up to 10¹⁸ per cm³ at 900 K, and the second set's often at heavier doping and lower temperature too. Those values hang on the gap, and on giving electrons and holes the same relaxation time. r²SCAN usually makes a gap too narrow. HSE06 gives these bands a gap of 1.47 eV.", "The bands have a gap of 1.02 eV, against a gap of 1.09 eV without spin–orbit coupling.", "Within 0.3 eV of their bottom, the conduction bands have minima at Γ (one valley), at Γ (one valley, 0.05 eV higher), at the zone-boundary point k = (0.5, 0.5, −0.5) (one valley, 0.07 eV higher), at Γ (one valley, 0.13 eV higher) and further off at other points. Here k is in the reciprocal axes of the conventional cell. Valleys with a barrier of under 15 meV between them count as one. Where two bands cross, the interpolation can make the crossing look like a valley.", "The sums count the calculated bands' states within 1.2 eV of the band edges, with BoltzTraP2's limit on the Fermi function's argument (fd._FD_XMAX) set to 60. For the second set, our script finds the mean squared velocity at each energy in bins of 0.005 meV, on up to eight randomly shifted k-meshes.", "BoltzTraP2 interpolated the bands from 1,029 k-points that symmetry leaves distinct, and misses further points near the edges by about 1 meV. The crystal's lattice planes lie up to 9.9 Å apart, so each k-point near a band edge was put on a line of 12 across the zone, at right angles to those planes. As a check, the sums were repeated with lines of half as many, and with a Fourier series that is smoother from one line to the next, each time with other random shifts. That changes the given tables of Seebeck coefficients and conductivities by 2% or less, with a coefficient's size taken as at least 86 μV/K and at most 500.", "The undoped values hang on the gap, and the coefficient above all on the assumption that electrons and holes have the same relaxation time. At 600 K they hold only for a perfect crystal, since a real one's defects can outnumber so few carriers. At 300 K so few carriers cross the gap that they aren't given.", "The remaining notes are on the crystal's structure and ground state.", "At its size, the gap in r²SCAN is typically 20 to 40% too narrow, by our tests, and can be under half the real one."]}, "run_times": {"this_property": ["r²SCAN+SOC single point with band energies, 4 runs (20 atoms, 24 k-points): from 19 s (bands at 30 k-points) to 2.9 min (bands at 124 k-points) on 16 vCPUs, summing to 7.2 min.", "r²SCAN+SOC single point with band energies, 3 runs (20 atoms, 24 k-points): from 2.5 min to 3.6 min (both of those: bands at 215 k-points) on 16 vCPUs (Intel Xeon), summing to 8.9 min.", "BoltzTraP2, band interpolation and Boltzmann transport, 3 runs (20 atoms, 19 bands): from 16 s (936 irreducible k-points) to 20 s (1,029 irreducible k-points) on 4 vCPUs (AMD EPYC), summing to 52 s.", "BoltzTraP2, band interpolation and search for valleys (20 atoms, 19 bands, 389 irreducible k-points): 4 s on 4 vCPUs (AMD EPYC).", "Together these used 4.4 vCPU-hours."]}}